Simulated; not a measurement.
{"formula": "C28H24N2O2S", "space_group": "C2", "property": "spin–orbit splittings at the band edges", "method": {"name": "r²SCAN with spin–orbit coupling", "program": "dft", "known_error": "In our tests on 11 semiconductors with no atom heavier than tellurium, r²SCAN's split-off energies were typically 5% under the measured ones (in Carrier and Wei, arXiv:cond-mat/0403409), while its gaps are usually too narrow, and its spin splittings have had only one test against measurement (Sakano et al., arXiv:1205.3005)."}, "notes": ["The bands, and so the gap, were made self-consistent with spin–orbit coupling, with no atom moved.", "Coordinates of k are in the reciprocal axes of the conventional cell.", "The remaining notes are on the crystal's structure and ground state.", "In a crystal of molecules, the gap in r²SCAN+rVV10 was typically 35 to 45% narrower than by G₀W₀ in our tests."], "values": {"r²SCAN_gap_without_the_coupling_eV": 3.77, "r²SCAN_gap_with_the_coupling_eV": 3.77, "valence_top_at": "near k = (0.33, 0.47, 0.17)", "conduction_bottom_at": "zone-boundary point k = (1, 0, −0.5)", "valence_spin_splitting_meV": 0, "valence_spin_splitting_coefficient_α_eV_Å": "under 0.05", "conduction_spin_splitting_meV": 0, "conduction_spin_splitting_coefficient_α_eV_Å": "under 0.05"}, "structure": {"cell": {"a": 17.782, "b": 5.278, "c": 13.666, "beta": 122.9}, "sites": [["C", "4c", 0.0387, 0, 0.1729], ["C", "4c", 0.036, 0.1417, 0.9327], ["C", "4c", 0.068, 0.7253, 0.3351], ["C", "4c", 0.0719, 0.7489, 0.4394], ["C", "4c", 0.0776, 0.927, 0.7858], ["C", "4c", 0.1011, 0.1335, 0.7444], ["C", "4c", 0.1135, 0.5296, 0.3205], ["C", "4c", 0.1206, 0.575, 0.5285], ["C", "4c", 0.1413, 0.7464, 0.8561], ["C", "4c", 0.1623, 0.357, 0.4103], ["C", "4c", 0.1659, 0.3782, 0.5142], ["C", "4c", 0.1893, 0.1577, 0.775], ["C", "4c", 0.2288, 0.7694, 0.8846], ["C", "4c", 0.2529, 0.9754, 0.844], ["H", "4c", 0.037, 0.9031, 0.4504], ["H", "4c", 0.0508, 0.2743, 0.6903], ["H", "4c", 0.076, 0.2508, 0.9095], ["H", "4c", 0.0812, 0.004, 0.9986], ["H", "4c", 0.1102, 0.5113, 0.2394], ["H", "4c", 0.1221, 0.589, 0.8888], ["H", "4c", 0.1233, 0.5971, 0.6093], ["H", "4c", 0.1966, 0.203, 0.3978], ["H", "4c", 0.1789, 0.4941, 0.1341], ["H", "4c", 0.2043, 0.2418, 0.5831], ["H", "4c", 0.2096, 0.3198, 0.7461], ["H", "4c", 0.2228, 0.1252, 0.0618], ["O", "4c", 0.1138, 0.9753, 0.1921], ["N", "4c", 0.0123, 0.8958, 0.2418], ["S", "2a", 0, 0.3595, 0]], "relaxed_in": "r²SCAN+rVV10", "starting_structure": "a measured one from the Crystallography Open Database"}, "ground_state": {"method": "r²SCAN+rVV10", "program": "dft", "energy_above_hull_meV_per_atom": 192, "magnetic_order": "none"}, "notes_on_the_results": {"notes": ["Without the coupling, the valence edge at the zone-boundary point k = (0.5, 0.5, 0) has three levels within 127 meV. With it, the second pair of levels there lies 104 meV lower than the first, and the third 127 meV lower. The closest fit to one threefold level has a split-off energy of 2.7 meV. That doesn't count as a value, since unrelated levels can fit so small an energy by chance.", "Without the coupling, the conduction edge isn't a threefold level that lies clear of the other bands, so it gets no split-off energy.", "Spins at the valence edge: the band's two branches lie within 1 meV of each other. Near the zone-boundary point k = (0.5, 0.5, 0) they have no splitting that is linear in k, or one with a coefficient under 0.05 eV Å.", "Spins at the conduction edge: the band's two branches lie within 1 meV of each other. Near the zone-boundary point k = (1, 0, −0.5) they have no splitting that is linear in k, or one with a coefficient under 0.05 eV Å.", "The remaining notes are on the crystal's structure and ground state.", "Its volume ends 8% smaller than in the measured structure from which it began. The calculation leaves out thermal and zero-point expansion."]}, "run_times": {"this_property": ["r²SCAN single point, 2 runs (57 atoms): 7 s (24 k-points) and 30 s (108 k-points) on 16 vCPUs (AMD EPYC).", "r²SCAN single point with band energies, 3 runs (57 atoms, 24 k-points): from 13 s (bands at 15 k-points) to 69 s (bands at 62 k-points) on 16 vCPUs, summing to 2.1 min.", "r²SCAN+SOC single point with band energies (57 atoms, 24 k-points, with a search for the band edges over many further k-points): 2.8 min on 16 vCPUs (Intel Xeon).", "Together these used 89 vCPU-minutes."]}}